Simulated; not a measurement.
{"material": "amorphous La₂Sr₂O₅ on monolayer MoS₂", "family": "amorphous insulators on monolayer channels", "design": {"channel": "MoS2", "host": "La", "guest": "Sr", "share": 0.5, "nitrogen": 0}, "what": "one periodic stack of amorphous La₂Sr₂O₅ and monolayer MoS₂, with two interfaces", "formula": "La24Mo12Sr24H8O64S24", "method": "A stack is periodic, with one perfect trigonal prismatic sheet of 12 formula units between the two faces of a film of the insulator. The film was melted and quenched alone by the learned potential PET-MAD, with every mass set to 25 u, and four hydrogens on each face, which extra anions balance (two H₂O in an oxide). Restraints kept it within 21 Å, the anions apart, and each hydrogen on an anion near its face. That potential, with D3's dispersion, laid the sheet on the film and set the stack's height. Then r²SCAN+rVV10 relaxed its atoms for up to about eight steps at Γ, and r²SCAN at one other k-point lined up the sheet and the film's middle by the potentials at their atoms. The insulator's edges are medians over 6 cells of the glass alone, which PET-MAD quenched and r²SCAN relaxed. They are from PBE0 with 1/ε∞ of exact exchange, in one snapshot of PET-MAD's zero-point and 300 K vibrations. The sheet is cut from the 2H crystal, as r²SCAN+rVV10 relaxes that. Its edges are the free sheet's in HSE06, each moved as spin–orbit coupling moves r²SCAN's. The code is our DFT code, but for the crystal, the spin–orbit shifts and the glass's ε∞, which are VASP's.", "check_against_measurements": {"summary": "This method failed its check, against 20 barriers for holes by photoemission on MoS₂ and WS₂ of one or more layers. A change of insulator was 1.31 eV off (root mean square), where 0.5 was allowed and predicting no change gives 1.28. The values were 1.0 eV off, and the worst, one each of TiO₂ and ZnO, 2.5 eV. Three changes of channel on silica were 0.95 eV off, against 0.57. Six conduction edges by internal photoemission were from 0.4 eV too low to 1.4 eV too high. These figures are from before hydrogen was tethered to the anions in the melt. The channel's gap, which the barrier for electrons subtracts, is unchecked, as are the density, the permittivity and the bonds.", "properties": {}}, "caveats": ["The barriers rest on the dipoles of the film's faces, which the potential and the assumed amount of hydrogen set, and the standard errors leave that out. The potential feels no long-range field, and nothing keeps a film unpolarised. So a stack's barriers are for the film's middle, between faces whose own can differ by 2 eV. An insulator that is grown on a sheet may meet it quite differently, and its screening of the sheet's gap isn't included.", "A stack has a gap if r²SCAN gives it over 0.3 eV at its one k-point. The others are averaged in, and the mean is unsound if they are the majority.", "By our own rule, a cell is partly crystallised if its cations' strongest Bragg peak is over half a perfect crystal's. Glassy ones have 0.15 to 0.4 of it, and some lie between.", "The hybrid's gaps of these glasses can miss those of real films by about 2 eV either way. Silica's is 9.9 eV against a measured 8.9 (Afanas'ev and Stesmans, 2000).", "The quick quench leaves defects in some films, such as molecules of water, or silicon with under four anions."], "this_stack": {"electron_barrier_ev": null, "hole_barrier_ev": null, "r2scan_gap_at_one_k_point_ev": 0.074}, "mean_of_all_stacks": {"electron_barrier_ev": null, "hole_barrier_ev": null, "percent_with_a_gap": 12.5}, "partly_crystallised": false, "strongest_bragg_peak_of_the_cations": 0.446, "closest_pair_across_without_hydrogen": {"atoms": "S–O", "angstrom": 2.59}, "hydrogens_on_no_anion": 0, "oxygens_with_two_or_more_hydrogens": 0, "quench_ps": 14.7, "structure_from_learned_potential": {"lattice_angstrom": [[11.0, 0.0, 0.0], [-5.5, 9.526, 0.0], [0.0, 0.0, 26.775]], "sites_fractional": [["Mo", 0.1889, 0.6744, 0.0545], ["S", 0.8532, 0.3392, 0.9974], ["S", 0.8521, 0.3407, 0.1139], ["Mo", 0.3547, 0.0085, 0.055], ["S", 0.0194, 0.6752, 0.9971], ["S", 0.0227, 0.6759, 0.1114], ["Mo", 0.1866, 0.1732, 0.0565], ["S", 0.8544, 0.8444, 0.0], ["S", 0.8529, 0.839, 0.1138], ["Mo", 0.3535, 0.5077, 0.056], ["S", 0.0189, 0.1712, 0.9997], ["S", 0.0206, 0.1746, 0.115], ["Mo", 0.521, 0.8415, 0.0558], ["S", 0.1868, 0.5045, 0.9977], ["S", 0.1868, 0.5092, 0.1138], ["Mo", 0.5206, 0.3406, 0.0556], ["S", 0.1879, 0.0094, 0.997], ["S", 0.1892, 0.0077, 0.1137], ["Mo", 0.6853, 0.6723, 0.0561], ["S", 0.3519, 0.3401, 0.998], ["S", 0.3539, 0.3414, 0.1134], ["Mo", 0.8519, 0.008, 0.0577], ["S", 0.5199, 0.6739, 0.9979], ["S", 0.5199, 0.6747, 0.1138], ["Mo", 0.6858, 0.1734, 0.0559], ["S", 0.356, 0.8419, 0.9971], ["S", 0.3534, 0.8416, 0.1128], ["Mo", 0.8515, 0.5061, 0.055], ["S", 0.5209, 0.1752, 0.9972], ["S", 0.5193, 0.1735, 0.1137], ["Mo", 0.0222, 0.8433, 0.0554], ["S", 0.6854, 0.5071, 0.9971], ["S", 0.6868, 0.5065, 0.1141], ["Mo", 0.0195, 0.3398, 0.0563], ["S", 0.6884, 0.0082, 0.9981], ["S", 0.6841, 0.0075, 0.1148], ["La", 0.0489, 0.7864, 0.6258], ["La", 0.8897, 0.6331, 0.3784], ["Sr", 0.5406, 0.9732, 0.2969], ["La", 0.0644, 0.133, 0.6303], ["O", 0.2984, 0.4855, 0.4336], ["La", 0.8479, 0.9562, 0.4129], ["O", 0.7767, 0.7542, 0.8941], ["O", 0.3871, 0.3341, 0.8557], ["Sr", 0.1468, 0.5754, 0.4615], ["Sr", 0.9865, 0.724, 0.868], ["O", 0.2951, 0.8565, 0.8764], ["O", 0.6098, 0.315, 0.7169], ["O", 0.551, 0.7159, 0.6822], ["O", 0.2442, 0.7257, 0.6335], ["Sr", 0.4745, 0.2688, 0.4325], ["Sr", 0.8065, 0.6862, 0.259], ["O", 0.4359, 0.0592, 0.5032], ["O", 0.6879, 0.3595, 0.574], ["La", 0.2031, 0.327, 0.3688], ["Sr", 0.1916, 0.1943, 0.2371], ["O", 0.919, 0.8244, 0.4669], ["O", 0.0795, 0.3574, 0.6545], ["O", 0.458, 0.0905, 0.3666], ["O", 0.3215, 0.7749, 0.2537], ["O", 0.6239, 0.7658, 0.2728], ["O", 0.8368, 0.3331, 0.7767], ["O", 0.2113, 0.1075, 0.4268], ["O", 0.4012, 0.3614, 0.633], ["O", 0.9176, 0.3878, 0.4988], ["O", 0.3061, 0.0625, 0.2656], ["O", 0.2903, 0.512, 0.3073], ["O", 0.2136, 0.979, 0.6697], ["La", 0.8274, 0.5348, 0.7485], ["O", 0.7525, 0.0017, 0.8289], ["O", 0.5315, 0.0467, 0.6168], ["Sr", 0.359, 0.2384, 0.7124], ["Sr", 0.5965, 0.566, 0.8452], ["Sr", 0.6863, 0.9342, 0.634], ["O", 0.433, 0.6581, 0.8572], ["O", 0.4317, 0.7852, 0.3597], ["Sr", 0.4126, 0.6208, 0.2306], ["O", 0.7278, 0.0523, 0.4643], ["O", 0.7506, 0.0562, 0.3576], ["Sr", 0.2399, 0.6735, 0.8056], ["La", 0.5448, 0.9004, 0.8702], ["O", 0.1251, 0.4168, 0.8098], ["Sr", 0.712, 0.1629, 0.5369], ["Sr", 0.3831, 0.9142, 0.6893], ["O", 0.768, 0.477, 0.8537], ["O", 0.6651, 0.2073, 0.2667], ["O", 0.8177, 0.7888, 0.3492], ["O", 0.7552, 0.4938, 0.3115], ["La", 0.5336, 0.2882, 0.2982], ["La", 0.4278, 0.2277, 0.5695], ["La", 0.2099, 0.6626, 0.3319], ["O", 0.4514, 0.4057, 0.232], ["Sr", 0.0958, 0.9395, 0.7577], ["La", 0.891, 0.327, 0.8584], ["La", 0.2086, 0.9932, 0.3498], ["O", 0.8778, 0.5691, 0.661], ["O", 0.585, 0.1381, 0.8584], ["O", 0.064, 0.71, 0.5416], ["O", 0.0981, 0.1164, 0.3204], ["O", 0.3577, 0.0754, 0.7758], ["Sr", 0.3274, 0.5436, 0.6376], ["Sr", 0.8106, 0.882, 0.5374], ["O", 0.1398, 0.7785, 0.4086], ["La", 0.5402, 0.6471, 0.3549], ["O", 0.3658, 0.7646, 0.482], ["O", 0.0746, 0.7729, 0.3029], ["La", 0.3426, 0.1077, 0.8597], ["Sr", 0.0008, 0.2732, 0.7379], ["La", 0.1778, 0.8465, 0.2256], ["O", 0.7395, 0.6829, 0.7726], ["La", 0.6075, 0.1384, 0.7718], ["La", 0.1555, 0.924, 0.483], ["O", 0.0183, 0.2533, 0.899], ["O", 0.1009, 0.9773, 0.8493], ["O", 0.164, 0.0804, 0.5531], ["O", 0.0015, 0.4642, 0.3653], ["O", 0.0795, 0.5593, 0.8877], ["O", 0.725, 0.067, 0.7115], ["O", 0.4768, 0.8717, 0.7798], ["O", 0.9605, 0.5963, 0.2203], ["La", 0.4711, 0.6055, 0.5001], ["La", 0.8091, 0.5398, 0.5127], ["O", 0.7417, 0.4458, 0.4325], ["Sr", 0.7333, 0.2737, 0.6527], ["O", 0.6142, 0.7625, 0.4316], ["O", 0.9924, 0.9325, 0.2234], ["Sr", 0.6587, 0.5786, 0.6348], ["La", 0.6652, 0.8431, 0.7526], ["La", 0.8394, 0.2708, 0.415], ["O", 0.4254, 0.3606, 0.507], ["O", 0.9818, 0.2298, 0.2372], ["La", 0.3764, 0.8482, 0.5604], ["O", 0.0414, 0.6991, 0.7809], ["O", 0.4454, 0.3877, 0.3593], ["Sr", 0.928, 0.0122, 0.886], ["O", 0.2473, 0.5069, 0.5464], ["O", 0.0946, 0.1313, 0.7161], ["O", 0.0087, 0.2148, 0.425], ["O", 0.5561, 0.8071, 0.5611], ["La", 0.243, 0.4194, 0.8784], ["Sr", 0.0385, 0.4715, 0.5844], ["Sr", 0.8575, 0.0025, 0.2871], ["Sr", 0.8931, 0.3865, 0.2747], ["O", 0.8756, 0.1264, 0.5852], ["La", 0.5051, 0.9306, 0.4282], ["Sr", 0.1679, 0.275, 0.4977], ["O", 0.6848, 0.6316, 0.5471], ["O", 0.8884, 0.8726, 0.6253], ["H", 0.4841, 0.3951, 0.1997], ["H", 0.9419, 0.5597, 0.1869], ["H", 0.9582, 0.9297, 0.19], ["H", 0.9448, 0.2215, 0.204], ["H", 0.7481, 0.7271, 0.9281], ["H", 0.2685, 0.8088, 0.9081], ["H", 0.6865, 0.3866, 0.8614], ["H", 0.0898, 0.5695, 0.9234]]}, "structure_after_r2scan": {"lattice_angstrom": [[11.0, 0.0, 0.0], [-5.5, 9.526, 0.0], [0.0, 0.0, 26.775]], "sites_fractional": [["Mo", 0.2613, 0.7432, 0.0535], ["S", 0.9263, 0.4062, 0.9955], ["S", 0.9254, 0.4061, 0.1115], ["Mo", 0.4278, 0.0756, 0.0538], ["S", 0.0934, 0.7421, 0.9953], ["S", 0.0931, 0.7421, 0.1105], ["Mo", 0.2609, 0.2422, 0.0545], ["S", 0.9275, 0.9096, 0.995], ["S", 0.926, 0.9088, 0.1096], ["Mo", 0.4265, 0.575, 0.0541], ["S", 0.0963, 0.2429, 0.9958], ["S", 0.0938, 0.2411, 0.1126], ["Mo", 0.5934, 0.9091, 0.0546], ["S", 0.26, 0.5749, 0.9958], ["S", 0.2594, 0.5755, 0.1122], ["Mo", 0.5947, 0.4089, 0.0532], ["S", 0.2619, 0.0772, 0.9951], ["S", 0.2604, 0.0744, 0.1123], ["Mo", 0.7588, 0.7407, 0.053], ["S", 0.4267, 0.4091, 0.9953], ["S", 0.4287, 0.4091, 0.1115], ["Mo", 0.9277, 0.0777, 0.053], ["S", 0.5903, 0.7417, 0.9963], ["S", 0.5939, 0.7417, 0.1124], ["Mo", 0.7589, 0.2405, 0.0533], ["S", 0.4286, 0.9096, 0.9957], ["S", 0.4266, 0.9091, 0.1125], ["Mo", 0.9254, 0.5737, 0.0535], ["S", 0.593, 0.2417, 0.9949], ["S", 0.5939, 0.2425, 0.112], ["Mo", 0.0948, 0.91, 0.0529], ["S", 0.7604, 0.5748, 0.9947], ["S", 0.7596, 0.5754, 0.1117], ["Mo", 0.0932, 0.4068, 0.0539], ["S", 0.759, 0.074, 0.9947], ["S", 0.7611, 0.0759, 0.112], ["La", 0.0378, 0.7864, 0.6213], ["La", 0.8734, 0.6117, 0.38], ["Sr", 0.5205, 0.9561, 0.2981], ["La", 0.0408, 0.1238, 0.6309], ["O", 0.2812, 0.457, 0.4343], ["La", 0.8468, 0.9436, 0.4138], ["O", 0.7435, 0.7654, 0.8926], ["O", 0.3513, 0.3139, 0.8712], ["Sr", 0.1268, 0.5441, 0.4638], ["Sr", 0.9291, 0.7008, 0.8573], ["O", 0.2915, 0.8498, 0.883], ["O", 0.5989, 0.3012, 0.7111], ["O", 0.4994, 0.7151, 0.6933], ["O", 0.2197, 0.6985, 0.6294], ["Sr", 0.4494, 0.2437, 0.4316], ["Sr", 0.8001, 0.6735, 0.2602], ["O", 0.4191, 0.0353, 0.5007], ["O", 0.6633, 0.3368, 0.5761], ["La", 0.1759, 0.3095, 0.3679], ["Sr", 0.1651, 0.1895, 0.2435], ["O", 0.8987, 0.7908, 0.4648], ["O", 0.0621, 0.344, 0.6589], ["O", 0.4375, 0.0714, 0.3639], ["O", 0.3083, 0.7624, 0.2524], ["O", 0.6085, 0.7408, 0.2722], ["O", 0.8168, 0.3297, 0.7799], ["O", 0.1787, 0.0789, 0.4269], ["O", 0.3758, 0.334, 0.6299], ["O", 0.8908, 0.3647, 0.4989], ["O", 0.2832, 0.0524, 0.2658], ["O", 0.2249, 0.4625, 0.2962], ["O", 0.2093, 0.9605, 0.6704], ["La", 0.8125, 0.5222, 0.7406], ["O", 0.7451, 0.0184, 0.827], ["O", 0.5134, 0.0146, 0.6138], ["Sr", 0.3415, 0.2108, 0.7072], ["Sr", 0.5651, 0.5406, 0.8505], ["Sr", 0.6651, 0.8997, 0.6354], ["O", 0.4055, 0.6358, 0.8645], ["O", 0.4155, 0.7537, 0.3577], ["Sr", 0.3917, 0.5993, 0.2323], ["O", 0.7164, 0.0181, 0.4692], ["O", 0.7233, 0.0284, 0.3606], ["Sr", 0.2178, 0.658, 0.8099], ["La", 0.5317, 0.8904, 0.8718], ["O", 0.0966, 0.3915, 0.8184], ["Sr", 0.692, 0.1434, 0.5361], ["Sr", 0.3697, 0.8733, 0.6884], ["O", 0.7296, 0.4526, 0.8773], ["O", 0.6495, 0.19, 0.2652], ["O", 0.8073, 0.773, 0.3492], ["O", 0.7382, 0.4765, 0.3105], ["La", 0.515, 0.2709, 0.2972], ["La", 0.3978, 0.1865, 0.569], ["La", 0.1905, 0.6406, 0.3308], ["O", 0.4236, 0.3818, 0.2305], ["Sr", 0.0886, 0.9248, 0.755], ["La", 0.8552, 0.3131, 0.8623], ["La", 0.1856, 0.9734, 0.35], ["O", 0.871, 0.5633, 0.6563], ["O", 0.5678, 0.13, 0.8624], ["O", 0.0478, 0.6861, 0.5387], ["O", 0.0655, 0.0927, 0.324], ["O", 0.3456, 0.0721, 0.7786], ["Sr", 0.3148, 0.5262, 0.6362], ["Sr", 0.7871, 0.8551, 0.5357], ["O", 0.124, 0.7544, 0.406], ["La", 0.5387, 0.6307, 0.3566], ["O", 0.3507, 0.736, 0.4813], ["O", 0.057, 0.7518, 0.3003], ["La", 0.3197, 0.0872, 0.8614], ["Sr", 0.9808, 0.2546, 0.7429], ["La", 0.1657, 0.8385, 0.226], ["O", 0.728, 0.6627, 0.7812], ["La", 0.59, 0.1269, 0.7726], ["La", 0.137, 0.8918, 0.4815], ["O", 0.9755, 0.2402, 0.9125], ["O", 0.0778, 0.9542, 0.8477], ["O", 0.1374, 0.0404, 0.5538], ["O", 0.9795, 0.4426, 0.3664], ["O", 0.052, 0.5644, 0.8877], ["O", 0.696, 0.043, 0.7125], ["O", 0.4615, 0.8594, 0.7885], ["O", 0.9455, 0.5859, 0.2141], ["La", 0.449, 0.5734, 0.5013], ["La", 0.7917, 0.5152, 0.5103], ["O", 0.7162, 0.4167, 0.4304], ["Sr", 0.7168, 0.2305, 0.6505], ["O", 0.6007, 0.7375, 0.4325], ["O", 0.9774, 0.9211, 0.2244], ["Sr", 0.6359, 0.5131, 0.6268], ["La", 0.6468, 0.829, 0.7564], ["La", 0.8131, 0.2477, 0.414], ["O", 0.4013, 0.3281, 0.508], ["O", 0.9427, 0.197, 0.2333], ["La", 0.3581, 0.8195, 0.5596], ["O", 0.0254, 0.6817, 0.7781], ["O", 0.4198, 0.3647, 0.356], ["Sr", 0.9175, 0.0152, 0.8789], ["O", 0.2169, 0.4742, 0.5452], ["O", 0.0732, 0.1132, 0.7164], ["O", 0.989, 0.2027, 0.426], ["O", 0.5188, 0.7485, 0.5695], ["La", 0.2147, 0.4092, 0.8872], ["Sr", 0.0206, 0.4638, 0.5893], ["Sr", 0.8306, 0.978, 0.2887], ["Sr", 0.8812, 0.3741, 0.2731], ["O", 0.8451, 0.1131, 0.5919], ["La", 0.4955, 0.9027, 0.428], ["Sr", 0.147, 0.2447, 0.4976], ["O", 0.6713, 0.6086, 0.5452], ["O", 0.8725, 0.8649, 0.6253], ["H", 0.4591, 0.3678, 0.1994], ["H", 0.9248, 0.5463, 0.1811], ["H", 0.9384, 0.9228, 0.1923], ["H", 0.881, 0.1721, 0.2048], ["H", 0.7221, 0.7407, 0.9273], ["H", 0.2232, 0.769, 0.9014], ["H", 0.6478, 0.3601, 0.8822], ["H", 0.0457, 0.5733, 0.9232]]}, "definitions": "The barrier for holes is the channel's valence edge less the insulator's, and that for electrons is the insulator's conduction edge less the channel's. By our own rule, the glass's valence edge passes over one filled level for every 20 anions, which in oxides usually puts it 0.2 to 0.7 eV under the highest, and with nitrogen can put it further. Its conduction edge passes over up to as many empty levels that are spread over fewer than ten atoms.", "notes_on_the_results": {"why_null": "Most of this design's stacks have no gap, so charge can cross their interfaces and pin the line-up. The mean barriers are left null, as are those of each stack with no gap."}, "run_times": ["r²SCAN and HSE06 on the channel in our DFT code, 2 runs (3 to 12 atoms): 8 to 30 s each on 16 vCPUs (AMD EPYC, Intel Xeon).", "melt, quench and vibrations of the glass with PET-MAD, 6 runs (99 atoms): 923 to 1,396 s each on 4 vCPUs (AMD EPYC, Intel Xeon).", "r²SCAN relaxation of the glass in our DFT code, 6 runs (99 atoms): 155 to 805 s each on 16 vCPUs (AMD EPYC, Intel Xeon).", "levels of the glass in our DFT code, once with HSE06 and twice with dielectric-dependent PBE0, 6 runs (99 atoms): 366 to 593 s each on 16 vCPUs (AMD EPYC).", "melt and quench of the film with PET-MAD, 16 runs (120 atoms): 720 to 1,402 s each on 4 vCPUs (AMD EPYC, Intel Xeon).", "relaxation of the sheet on the film with PET-MAD and D3, 16 runs (156 atoms): 242 to 757 s each on 4 vCPUs (AMD EPYC, Intel Xeon).", "r²SCAN+rVV10 relaxation of the stack in our DFT code, 16 runs (156 atoms): 91 to 302 s each on 16 vCPUs (AMD EPYC)."]}